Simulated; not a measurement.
{"formula": "Ba6N3HCl2", "space_group": "P-3m1", "property": "band gap", "method": {"name": "HSE06, without phonons or spin–orbit coupling, but for the values that name the coupling", "program": "dft", "known_error": "In our tests on 150 semiconductors to which it gave 1 to 4 eV, HSE06 missed the measured gap by 0.3 eV on average, and was up to about 1 eV too narrow in ionic ones."}, "notes": ["HSE06's band edges were sought on its k-mesh, at points where the ground state's bands lie at or near their edges, and where its own levels pointed to a narrower gap. So a place that symmetry doesn't fix is usually taken from those bands, and is only rough.", "Coordinates of k are in the reciprocal axes of the conventional cell."], "values": {"band_gap_eV": 1.92, "gap_type": "indirect, but nearly direct", "valence_top_at": "L", "conduction_bottom_at": "M", "least_direct_gap_eV": 1.95, "least_direct_gap_at": "near k = (0.47, 0, 0.2)", "band_gap_with_spin_orbit_eV": 1.91}, "structure": {"cell": {"a": 4.046, "c": 22.015}, "sites": [["Ba", "2c", 0, 0, 0.2792], ["Ba", "2d", "1/3", "2/3", 0.0672], ["Ba", "2d", "1/3", "2/3", 0.5861], ["N", "1a", 0, 0, 0], ["N", "2d", "1/3", "2/3", 0.346], ["H", "1b", 0, 0, 0.5], ["Cl", "2d", "1/3", "2/3", 0.8268]], "relaxed_in": "r²SCAN+rVV10", "starting_structure": "a calculated one, made by putting other elements into a structure from the Materials Project or the Crystallography Open Database and relaxing it with the learned potential PET-OMat"}, "ground_state": {"method": "r²SCAN+rVV10", "program": "dft", "energy_above_hull_meV_per_atom": 7, "band_gap_eV": 1.21, "magnetic_order": "none"}, "notes_on_the_results": {"notes": ["At their nearest, the two edges' k-points lie 0.14 Å⁻¹ apart.", "The gap with spin–orbit coupling is HSE06's, less the 0.01 eV that the coupling takes from the gap in r²SCAN on this structure."]}, "run_times": {"this_property": ["HSE06 single point with band energies (12 atoms, 98 k-points, bands at 5 k-points): 17 s on 16 vCPUs (AMD EPYC).", "r²SCAN single point, 2 runs (12 atoms): 7 s (36 k-points) and 7 s (162 k-points) on 4 vCPUs.", "r²SCAN single point with band energies, 3 runs (12 atoms, 36 k-points): from 5 s (bands at 14 k-points) to 18 s (bands at 34 k-points) on 4 vCPUs, summing to 39 s.", "r²SCAN+SOC single point with band energies (12 atoms, 36 k-points, with a search for the band edges over many further k-points): 7 s on 16 vCPUs (Intel Xeon).", "Together these used 9.9 vCPU-minutes.", "Of these, the runs added for a study of the band edges with spin–orbit coupling (methods run: r²SCAN, r²SCAN+SOC) used 5.4 vCPU-minutes.", "A calculation may also rest on runs that weren't added for it."]}}